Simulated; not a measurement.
{"formula": "Sr5Mn2N6", "space_group": "C2/c", "property": "band gap and magnetic moments under pressure", "method": {"name": "r²SCAN, from cells of slightly less and more volume with the shape and atoms relaxed, at 0 K", "program": "dft", "known_error": "In our tests of r²SCAN on nine mostly stiff crystals without moments, the gap's dE/d ln V was on average 1.0 eV from the measured one and its dE/dP 7 meV per GPa, though a soft crystal's error per GPa can be many times that, and those tests say nothing of a magnet's slopes."}, "notes": ["The remaining notes are on the crystal's structure and ground state.", "r²SCAN can choose the wrong magnetic order, or give one to a crystal that really has none."], "caution": "The crystal's structure or ground state is in some doubt; see the notes after the results.", "structure": {"cell": {"a": 10.217, "b": 6.693, "c": 13.211, "beta": 101.85}, "sites": [["Sr", "4e", 0, 0.1236, 0.25], ["Sr", "8f", 0.0636, 0.2358, 0.9972], ["Sr", "8f", 0.1587, 0.4052, 0.7163], ["Mn", "8f", 0.2281, 0.3878, 0.4332], ["N", "8f", 0.062, 0.4546, 0.374], ["N", "8f", 0.1494, 0.0434, 0.6424], ["N", "8f", 0.2182, 0.0619, 0.4335]], "relaxed_in": "r²SCAN", "starting_structure": "a calculated one from the Materials Project"}, "values": {"gap_slope_with_pressure_meV_per_GPa": -31.7, "gap_slope_with_log_volume_eV": 2.52, "least_direct_gap_slope_with_log_volume_eV": 2.19, "log_moment_slope_with_log_volume": 0.84, "hydrostatic_bulk_modulus_GPa": 79.5}, "ground_state": {"method": "r²SCAN", "program": "dft", "energy_above_hull_meV_per_atom": 50, "band_gap_eV": 0.43, "magnetic_order": "antiferromagnetic"}, "notes_on_the_results": {"notes": ["With 2% less and more volume (steps of 0.02 in ln V), and the shape and atoms relaxed, in the same magnetic order, the pressure changes by +1.66 and −1.52 GPa, which is a bulk modulus of 79.5 GPa. Each 1% of volume changes a by 0.30%, b by 0.41% and c by 0.26%, and the angles too.", "The r²SCAN gap changes by −50 meV when squeezed and by +51 meV when stretched, so dE/d ln V is 2.52 eV and dE/dP is −31.7 meV per GPa.", "The least direct gap changes by −43 meV when squeezed and by +44 meV when stretched, so its dE/d ln V is 2.19 eV and its dE/dP is −27.6 meV per GPa.", "The integral of the spin density's size, which is 0.43 μB per atom, changes by −1.71% when squeezed and by +1.65% when stretched, so d ln m/d ln V is 0.84.", "The remaining notes are on the crystal's structure and ground state.", "Against the structure on which the magnetic orders were first compared, the lowest one's relaxation strains the crystal by up to 2.5% and shifts atoms by up to 0.14 Å.", "Without a U, the gap in r²SCAN of a compound with moments on an open d shell can be several times too narrow."]}, "run_times": {"this_property": ["r²SCAN relaxation in a fixed cell, 7 runs (26 atoms, 100 k-points, spin-polarised): from 69 s (1 step) to 2.4 min (5 steps) on 16 vCPUs (AMD EPYC), summing to 12 min.", "r²SCAN single point with band energies, 3 runs (26 atoms, 100 k-points, spin-polarised): from 51 s (bands at 32 k-points) to 58 s (bands at 44 k-points) on 16 vCPUs (AMD EPYC), summing to 2.8 min.", "Together these used 4.0 vCPU-hours."]}}